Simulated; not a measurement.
{"formula": "ZnSiAs2", "space_group": "R3m", "property": "lattice thermal conductivity", "of": {"temperature_K": 600}, "method": {"name": "the phonons' Boltzmann equation with three-phonon, four-phonon and isotope scattering but none by electrons, and wave-like tunnelling between branches, on forces from r²SCAN", "program": "The DFT code, phono3py 4.13 and FourPhonon 1.3, with our own scripts for the force constants", "known_error": "In our test of r²SCAN near 300 K on 44 crystals that are bonded in three dimensions, it lay typically 13% above single crystals' measured values and 50% above polycrystals', and one in ten was off by a factor of 2. None of those was a metal or a magnet, or held hydrogen."}, "notes": ["The crystal is taken as perfectly ordered, and any mixing of its elements on one kind of site, as in a solid solution, would usually lower the conductivity, and greatly if their masses differ widely.", "The conductivity is a mean over directions, for the perfect lattice as it is at 0 K, whether or not that survives to this temperature.", "The force constants were fitted to the forces in 150 randomly displaced supercells, without the long-range forces of Born charges, which need a gap.", "In r²SCAN the crystal has no gap, or one of under 0.1 eV. Heat that electrons carry, which is most of a good metal's, is left out, and so is their scattering of phonons. In our test, InAs, InSb and black phosphorus, whose calculated gaps are under 0.1 eV, came within 13% of their measured conductivities. Cu, TiC and θ-TaN came within 15% of the lattice's part in published calculations that have that scattering, but W was 4 times as high. Al was about 2 to 3.5 times as high as published even without it. TiN, HfN, TaC and NbC, which were checked for their high values, were 4 to 9 times as high as published lattice parts.", "The strongest bonds set the cubic forces' share, which says little of a loosely held atom.", "The carriers' medians are weighted by the heat that each mode carries, and that of the free path needn't be the product of the other two. These medians follow whichever modes still carry the heat, so more scattering can raise them.", "Branches are counted from the lowest at each wavevector.", "The phonons' mesh has 3,249 wavevectors, and a listed mode's share of the heat is that of all its equivalent wavevectors together. The modes nearest Γ also stand for the longer waves that the mesh misses, so their shares, and those of the lowest frequencies, depend on the mesh. The four-phonon rates are sampled at random, so the lifetime and share of a mode that is scattered mostly that way can be far off.", "Tunnelling between branches is in the conductivity, and is left out of the shares of the heat and of the medians.", "The grains' walls are taken to scatter every phonon. The values by axis within one grain include tunnelling.", "An element's sites are numbered in the order in which the structure lists them.", "The heat capacity and the diffusivity too are the vibrations' alone.", "The supercells' electrons are smeared by 0.2 eV, which weakens any anomaly that comes from the Fermi surface.", "Wavevectors q are in the reciprocal axes of the conventional cell."], "caution": "The crystal's structure or ground state is in some doubt; see the notes after the results.", "structure": {"cell": {"a": 3.956, "c": 19.28}, "sites": [["Zn", "3a", 0, 0, 0], ["Si", "3a", 0, 0, 0.4842], ["As", "3a", 0, 0, 0.3658], ["As", "3a", 0, 0, 0.8685]], "relaxed_in": "r²SCAN", "starting_structure": "a calculated one from the Materials Project"}, "values": {"conductivity_W_per_m_K": 7.6, "conductivity_by_axis_W_per_m_K": {"a": 8.5, "b": 8.5, "c": 5.7}, "isotopically_pure_conductivity_W_per_m_K": 7.6, "conductivity_in_100_nm_grains_W_per_m_K": 4.4, "conductivity_by_axis_within_one_100_nm_grain_W_per_m_K": {"a": 5.2, "b": 5.2, "c": 2.9}, "frequency_below_which_heat_is_carried_in_100_nm_grains_cm-1": {"50%": 70, "90%": 146}, "percent_of_heat_by_the_lowest_three_branches_in_100_nm_grains": 64, "lattice_thermal_diffusivity_mm2_per_s": 4.1, "isochoric_heat_capacity_MJ_per_m3_K": 1.86, "heat_carriers": {"median_free_path_nm": 64, "median_speed_km_per_s": 2.6, "median_lifetime_ps": 25, "percent_of_heat_capacity_that_carries_half_the_heat": 1.1}, "frequency_below_which_heat_is_carried_cm-1": {"50%": 51, "90%": 129}, "percent_of_heat_by_frequency_cm-1": {"0 to 20": 15, "20 to 40": 24, "40 to 60": 21, "60 to 80": 15, "80 to 100": 7, "100 to 120": 5, "120 to 140": 6, "140 to 160": 4, "over 160": 4}, "percent_of_heat_by_branch": {"1": 28, "2": 28, "3": 21, "4": 9, "5": 10, "6": 2, "7 to 12": 2}, "modes_that_carry_the_most_heat": [{"branch": 2, "at": "q = (1/19, 0, 0)", "equivalent_wavevectors": 6, "frequency_cm-1": 14, "speed_km_per_s": 2.9, "lifetime_ps": 350, "percent_of_heat": 5.8}, {"branch": 3, "at": "q = (1/19, 0, 0)", "equivalent_wavevectors": 6, "frequency_cm-1": 26, "speed_km_per_s": 5.2, "lifetime_ps": 77, "percent_of_heat": 4.1}, {"branch": 1, "at": "q = (1/19, 0, 0)", "equivalent_wavevectors": 6, "frequency_cm-1": 14, "speed_km_per_s": 2.8, "lifetime_ps": 240, "percent_of_heat": 3.8}, {"branch": 1, "at": "q = (0, 1/19, 1/3)", "equivalent_wavevectors": 6, "frequency_cm-1": 18, "speed_km_per_s": 2.2, "lifetime_ps": 210, "percent_of_heat": 2.1}, {"branch": 2, "at": "q = (0, 0, 1/3)", "equivalent_wavevectors": 2, "frequency_cm-1": 15, "speed_km_per_s": 2.6, "lifetime_ps": 330, "percent_of_heat": 1.9}, {"branch": 1, "at": "q = (0, 0, 1/3)", "equivalent_wavevectors": 2, "frequency_cm-1": 15, "speed_km_per_s": 2.6, "lifetime_ps": 330, "percent_of_heat": 1.9}, {"branch": 1, "at": "q = (1/19, 0, 1/3)", "equivalent_wavevectors": 6, "frequency_cm-1": 23, "speed_km_per_s": 2.8, "lifetime_ps": 110, "percent_of_heat": 1.7}, {"branch": 3, "at": "q = (1/19, 1/19, 1/3)", "equivalent_wavevectors": 12, "frequency_cm-1": 52, "speed_km_per_s": 4.7, "lifetime_ps": 25, "percent_of_heat": 1.7}], "heat_capacity_weighted_anharmonic_linewidth_percent_of_frequency": 2.5, "cubic_forces_at_classical_thermal_displacements_percent_of_harmonic": 25, "four_phonon_percent_of_heat_carrying_phonons_scattering": 19, "tunnelling_percent_of_conductivity": 1}, "ground_state": {"method": "r²SCAN", "program": "dft", "energy_above_hull_meV_per_atom": 110, "magnetic_order": "none"}, "notes_on_the_results": {"notes": ["The conductivity would be 26% higher without four-phonon scattering, and 2% lower in the relaxation-time approximation.", "Our own correction for the longest sound waves, which phono3py's mesh samples poorly, gives 11% of the conductivity.", "By the fitted force constants, the lowest optical mode at Γ is 67 cm⁻¹, moving the atoms mostly perpendicular to c, with 65% of its kinetic energy on As (44% on As2 and 20% on As1), 22% on Zn and 13% on Si; and the lowest mode of the waves that double the cell, at q = (0, 0, 3/2), is 46 cm⁻¹, moving the atoms mostly perpendicular to c, with 53% of its kinetic energy on As (47% on As1) and 43% on Zn. A mode can be low because its atoms are heavy, so these shares needn't show which atom is held most loosely.", "A separate calculation of its harmonic spectrum, by frozen waves, found no imaginary mode at its own wavevectors.", "The remaining notes are on the crystal's structure and ground state.", "The crystal lies 110 meV per atom above another structure of this formula, one from the Materials Project in space group I-42d."]}, "run_times": {"this_property": ["Drawing of randomly displaced supercells: 1 s on 4 vCPUs (AMD EPYC).", "r²SCAN single point, 152 runs: from 9 s (16 atoms, 63 k-points) to 42 s (32 atoms, 75 k-points) on 16 vCPUs (AMD EPYC), summing to 42 min.", "r²SCAN single point, 2 runs (16 atoms, 49 k-points): 21 to 22 s each on 4 vCPUs (AMD EPYC).", "phono3py and FourPhonon, phonon Boltzmann transport with three-phonon scattering and randomly sampled four-phonon processes, after a fit of force constants to given forces (4 atoms, 3,249 three-phonon q-points): 2.7 min on 16 vCPUs (AMD EPYC).", "Together these used 12 vCPU-hours."]}}